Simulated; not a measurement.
{"formula": "CsCuF5", "space_group": "Immm", "property": "orbital make-up of the electronic states", "method": {"name": "r²SCAN, with Löwdin's projections of the states", "program": "our DFT code", "known_error": "In our tests on 61 crystals, our DFT code and VASP agreed within 0.05 eV on a centre and 1 point on a share nine times in ten, but another choice of orbitals often changes a share by 10 to 60% of itself, and typically moves a centre by 0.1 eV, or by 0.3 for an early metal's d and 0.7 for a metal's p."}, "notes": ["Our DFT code projects the states on free atoms' orbitals, made orthogonal by Löwdin's method, and our own script averages over energy, so counts and shares are approximate.", "A shell's centre is the mean energy of the middle 80% of its filled states, over all its element's atoms, and its marks are the means around their 10% and 90% points. Its count includes its share of the bonds, so a formally empty shell has one too.", "What a shell has below the lowest energy that is counted, as in the 2s bands of N, O and F, is left out, so its count can be short.", "Energies are from the valence-band top, and states are counted down to −12 eV, or −17 for Cs 5p. A shell may have gaps between its marks, so its centre is a mean and needn't be a level. Weight in a distant band can pull a mark far out, and the centre too.", "The shares of the highest filled and the lowest empty state are means over any states that are degenerate with them. Those within 0.3 eV can differ, since a flatter band nearby can outweigh that state.", "The rest of the states lies in shells that aren't named, such as most elements' outer s, or in no orbital, as between the atoms. Most metals' empty p shells aren't projected on, so their neighbours' counts and shares take in part of that weight.", "The empty d shell of Cs isn't projected on, so the other atoms' shares take in part of that weight.", "These states are calculated without spin–orbit coupling, which would split Cs 5p.", "The remaining notes are on the crystal's structure and ground state.", "r²SCAN can choose the wrong magnetic order, or give one to a crystal that really has none."], "caution": "The crystal's structure or ground state is in some doubt; see the notes after the results.", "values": {"filled_shells": {"Cs 5p": {"electrons_per_atom": 6.0, "centre_eV": -4.06, "lower_mark_eV": -4.8, "upper_mark_eV": -2.9}, "Cu 3d": {"electrons_per_atom": 8.6, "centre_eV": -3.99, "lower_mark_eV": -5.4, "upper_mark_eV": -0.9}, "F 2p": {"electrons_per_atom": 5.5, "centre_eV": -1.78, "lower_mark_eV": -4.7, "upper_mark_eV": -0.5}}, "shares_within_0.3_eV_of_the_valence_band_top_percent": {"F 2p": 70, "Cu 3d": 27, "the rest": 3}, "shares_within_0.3_eV_of_the_conduction_band_bottom_percent": {"F 2p": 52, "Cu 3d": 46, "the rest": 3}, "shares_of_the_highest_filled_state_percent": {"F 2p": 70, "Cu 3d": 28, "the rest": 2}, "shares_of_the_lowest_empty_state_percent": {"F 2p": 48, "Cu 3d": 48, "the rest": 3}}, "structure": {"cell": {"a": 3.919, "b": 6.86, "c": 8.436}, "sites": [["Cs", "2a", 0, 0, 0], ["Cu", "2c", 0.5, 0.5, 0], ["F", "2d", 0.5, 0, 0.5], ["F", "8l", 0, 0.1824, 0.3535]], "relaxed_in": "r²SCAN", "starting_structure": "a calculated one from the Alexandria database"}, "ground_state": {"method": "r²SCAN", "program": "our DFT code", "energy_above_hull_meV_per_atom": 7, "magnetic_order": "antiferromagnetic"}, "notes_on_the_results": {"notes": ["The highest energy at which Cs 5p holds most of the states is −3.42 eV, and the next band begins 0.20 eV above that.", "The remaining notes are on the crystal's structure and ground state.", "The crystal lies 7 meV per atom above another structure of this formula, one from our own calculations in space group P-1.", "Without a U, the gap in r²SCAN of a compound with moments on an open d shell can be several times too narrow."]}, "run_times": {"this_property": ["Our DFT code, r²SCAN single point with density of states (14 atoms, 144 k-points, 968-point k-mesh for the density of states, spin-polarised): 41 s on 16 vCPUs (Intel Xeon)."]}}